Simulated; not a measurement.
{"formula": "BaB2O4", "space_group": "R3c", "property": "surface energy and band edges", "of": {"face": "(0 0 0 1)", "terminations": ["BO, with O at 0.10 Å beneath it as cut", "BO2, with Ba at 0.53 Å beneath it as cut"]}, "method": {"name": "r²SCAN on a slab", "program": "dft"}, "notes": ["The cut breaks 8.8 Ba–O (2.63 to 3.05 Å) bonds per nm², for the two new faces together.", "The slab's two sides differ, so its energy and stress are their means, and any pair of numbers is in the order of the terminations.", "The slab is bare and stoichiometric. A learned potential (PET-OMat) chose its cut.", "The remaining notes are on the crystal's structure and ground state.", "A real form can lie above another if it is made at high pressure or temperature. DFT can also misrank two forms, as r²SCAN puts rutile above anatase, and hcp Co above bcc.", "The gap in r²SCAN is typically 20 to 30% too narrow, by our tests."], "caution": "Some of these results are doubtful; see the notes after them.", "values": {"mean_surface_energy_J_per_m2": null, "ionisation_energy_eV": null, "electron_affinity_eV": null}, "structure": {"cell": {"a": 12.57, "c": 12.701}, "sites": [["Ba", "18b", 0.0032, 0.3601, 0], ["B", "18b", 0.1232, 0.0221, 0.1382], ["B", "18b", 0.1296, 0.0426, 0.8761], ["O", "18b", 0.0218, 0.1186, 0.6357], ["O", "18b", 0.0413, 0.1241, 0.3782], ["O", "18b", 0.1417, 0.4288, 0.8116], ["O", "18b", 0.1696, 0.4177, 0.5374]], "relaxed_in": "r²SCAN", "starting_structure": "a measured one from the Crystallography Open Database", "slab": {"atoms": 210, "thickness_A": 21.2, "surface_cell": {"a": 12.57, "b": 12.57, "gamma": 60.0}}}, "ground_state": {"method": "r²SCAN", "program": "dft", "energy_above_hull_meV_per_atom": 8, "magnetic_order": "none"}, "notes_on_the_results": {"notes": ["As cut, the slab has an electric field inside, from a polar cut or from charge that passes between its sides, and it wasn't relaxed. Another termination of this face needn't have one. Such a field tilts a slab's levels, and makes its energy depend on its thickness. So its figures are unreliable, and none is given as a value.", "The remaining notes are on the crystal's structure and ground state.", "The crystal lies 8 meV per atom above another structure of this formula, one from our own calculations in space group P2_1/c."], "on_the_method": {"known_error": "None applies, since it gives no value."}}, "run_times": {"this_property": ["The learned potential PET-OMat, first guess at the structure, which DFT may not use (42 atoms): 14 s on 4 vCPUs (AMD EPYC).", "The learned potential PET-OMat, screening and relaxations of candidate slabs, 7 runs: from 16 s (at most 128 atoms) to 14 min (at most 200 atoms, 4 faces) on 16 vCPUs, summing to 50 min.", "r²SCAN single point, 14 runs: from 20 s (84 atoms, 4 k-points, cell with vacuum) to 13 min (252 atoms, 20 k-points, cell with vacuum) on 16 vCPUs (AMD EPYC), summing to 50 min.", "r²SCAN single point (42 atoms, 42 k-points): 85 s on 4 vCPUs (AMD EPYC).", "r²SCAN single point, 4 runs (42 atoms): from 26 s (24 k-points) to 46 s (32 k-points) on 4 vCPUs, summing to 2.5 min.", "r²SCAN relaxation in a fixed cell, 3 runs (4 k-points, cell with vacuum): from 48 s (84 atoms, 8 steps) to 77 s (126 atoms, 7 steps) on 16 vCPUs (AMD EPYC), summing to 3.4 min.", "r²SCAN single point with band energies (126 atoms, 6 k-points, bands at 17 k-points, cell with vacuum): 2.7 min on 16 vCPUs (AMD EPYC).", "r²SCAN single point with band energies (42 atoms, 3×3×3 k-mesh, bands at 1 k-point): 27 s on 4 vCPUs (AMD EPYC).", "HSE06 single point with band energies (42 atoms, 3×3×3 k-mesh, bands at 1 k-point): 74 s on 16 vCPUs (AMD EPYC).", "HSE06 single point (84 atoms, 4 k-points, cell with vacuum): 2.4 min on 16 vCPUs (AMD EPYC).", "Together these used 30 vCPU-hours.", "These runs were for 8 cuts of its faces together."]}}